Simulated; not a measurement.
{"formula": "Tl2PaTaO8", "space_group": "Cmmm", "property": "orbital make-up of the electronic states", "method": {"name": "r²SCAN, with Löwdin's projections of the states", "program": "our DFT code", "known_error": "In our tests on 61 crystals, our DFT code and VASP agreed within 0.05 eV on a centre and 1 point on a share nine times in ten, but another choice of orbitals often changes a share by 10 to 60% of itself, and typically moves a centre by 0.1 eV, or by 0.3 for an early metal's d and 0.7 for a metal's p."}, "notes": ["Our DFT code projects the states on free atoms' orbitals, made orthogonal by Löwdin's method, and our own script averages over energy, so counts and shares are approximate.", "A shell's centre is the mean energy of the middle 80% of its filled states, over all its element's atoms, and its marks are the means around their 10% and 90% points. Its count includes its share of the bonds, so a formally empty shell has one too.", "What a shell has below the lowest energy that is counted, as in the 2s bands of N, O and F, is left out, so its count can be short.", "Energies are from the valence-band top, and states are counted down to −12 eV, or −17 for Tl 6s. A shell may have gaps between its marks, so its centre is a mean and needn't be a level. Weight in a distant band can pull a mark far out, and the centre too.", "In reality the 5f states of Pa are much changed by spin–orbit coupling and by correlation, which are left out, so their figures are only a rough guide.", "The shares of the highest filled and the lowest empty state are means over any states that are degenerate with them. Those within 0.3 eV can differ, since a flatter band nearby can outweigh that state.", "The rest of the states lies in shells that aren't named, such as most elements' outer s, or in no orbital, as between the atoms. Most metals' empty p shells aren't projected on, so their neighbours' counts and shares take in part of that weight.", "The d shell of Pa is wide enough to take in part of the neighbours' states, so its weight in the filled states can be too high.", "These states are calculated without spin–orbit coupling, which would split Ta 5d and Tl 6p.", "The remaining notes are on the crystal's structure and ground state.", "Few compounds of Pa have been made, so a missing competing phase is likelier than usual.", "Where empty 5f levels set the gap, that in r²SCAN can be far narrower than a hybrid functional's, and we haven't tested it against measurement.", "With spin–orbit coupling a gap in r²SCAN is usually too narrow, so it needn't be nearer the real one than the gap without."], "structure": {"cell": {"a": 6.999, "b": 7.196, "c": 6.723}, "sites": [["Tl", "4k", 0, 0, 0.2601], ["Pa", "2b", 0.5, 0, 0], ["Ta", "2c", 0.5, 0, 0.5], ["O", "4g", 0.1994, 0, 0], ["O", "4h", 0.2164, 0, 0.5], ["O", "8n", 0, 0.3223, 0.2707]], "relaxed_in": "r²SCAN", "starting_structure": "a calculated one from the Alexandria database"}, "values": {"filled_shells": {"Tl 6s": {"electrons_per_atom": 0.7, "centre_eV": -5.39, "lower_mark_eV": -6.6, "upper_mark_eV": -2.8}, "Tl 6p": {"electrons_per_atom": 0.7, "centre_eV": -3.18, "lower_mark_eV": -4.8, "upper_mark_eV": -1.3}, "Pa 6d": {"electrons_per_atom": 1.5, "centre_eV": -3.24, "lower_mark_eV": -5.3, "upper_mark_eV": -1.6}, "Pa 5f": {"electrons_per_atom": 1.5, "centre_eV": -1.79, "lower_mark_eV": -3.7, "upper_mark_eV": -0.6}, "Ta 5d": {"electrons_per_atom": 2.3, "centre_eV": -3.35, "lower_mark_eV": -5.2, "upper_mark_eV": -1.7}, "O 2p": {"electrons_per_atom": 4.8, "centre_eV": -2.16, "lower_mark_eV": -4.7, "upper_mark_eV": -0.6}}, "shares_within_0.3_eV_of_the_valence_band_top_percent": {"O 2p": 89, "Pa 5f": 3, "the rest": 7}, "shares_within_0.3_eV_of_the_conduction_band_bottom_percent": {"Tl 6s": 43, "O 2p": 17, "Ta 5d": 11, "Pa 6d": 3, "Pa 5f": 3, "Tl 6p": 1, "the rest": 23}, "shares_of_the_highest_filled_state_percent": {"O 2p": 84, "Pa 5f": 7, "the rest": 9}, "shares_of_the_lowest_empty_state_percent": {"Tl 6s": 44, "O 2p": 14, "Ta 5d": 12, "Pa 6d": 4, "the rest": 26}}, "ground_state": {"method": "r²SCAN", "program": "our DFT code", "energy_above_hull_meV_per_atom": 43, "magnetic_order": "none"}, "run_times": {"this_property": ["Our DFT code, r²SCAN single point with density of states (12 atoms, 100 k-points, 1,089-point k-mesh for the density of states): 20 s on 16 vCPUs (Intel Xeon)."]}}